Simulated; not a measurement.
{"formula": "Ni2TiIn", "space_group": "Fm-3m", "property": "relaxed structure and ground state", "method": {"name": "PBE", "program": "VASP 6.6.1", "in_general": "The crystal is relaxed with density functional theory in VASP, a plane-wave PAW code, using PBE, a GGA functional, with spin. DFT starts from a learned potential's guess (PET-MAD or PET-OMat) where that lies near the starting structure, and from the starting structure too where the guess goes far. A few collinear magnetic orders are tried wherever a moment survives, and the relaxation keeps the starting symmetry unless such an order lowers it. All this is at 0 K, for perfectly ordered crystals, without zero-point energy, spin–orbit coupling, a Hubbard U or long-range dispersion forces. VASP gives the energies, forces and stresses, and our own optimiser moves the atoms and the cell, with the stress corrected for the finite cutoff."}, "structure": {"cell": {"a": 6.128}, "sites": [["Ni", "8c", 0.25, 0.25, 0.25], ["Ti", "4a", 0, 0, 0], ["In", "4b", 0.5, 0.5, 0.5]], "relaxed_in": "PBE", "starting_structure": "a calculated one from the Materials Project", "before_relaxation": {"space_group": "Fm-3m", "cell": {"a": 6.126}, "sites": [["Ni", "8c", 0.25, 0.25, 0.25], ["Ti", "4a", 0, 0, 0], ["In", "4b", 0.5, 0.5, 0.5]]}}, "values": {"volume_Å3_per_atom": 14.39, "density_g_per_cm3": 8.08, "formation_energy_eV_per_atom": -0.346, "band_gap_eV": 0.0, "magnetic_order": "none"}, "notes_on_the_results": {"notes": ["Relaxed Ni₂TiIn: space group Fm-3m, 4 atoms in the primitive cell, 14.39 Å³ per atom, 8.08 g/cm³", "Neighbours: Ni has 4 Ti at 2.65 Å, 4 In at 2.65 Å and 6 Ni at 3.06 Å. Ti has 8 Ni at 2.65 Å and 6 In at 3.06 Å. In has 8 Ni at 2.65 Å and 6 Ti at 3.06 Å.", "Formation energy: −0.346 eV per atom, from ferromagnetic fcc Ni (space group Fm-3m), hcp Ti (space group P6_3/mmc) and tetragonal In (space group I4/mmm).", "Magnetism: no moments. No lower state came from starting with parallel or opposed spins.", "Band gap (PBE): none, so it is a metal. The density of states at the Fermi level, averaged over about 0.1 eV, is 0.96 per eV per atom."]}, "run_times": {"this_calculation": ["VASP, PBE single point, 9 runs (light settings): from 11 s (4 atoms, 8×8×8 k-mesh) to 98 s (8 atoms, 216 k-points, spin-polarised) on 16 vCPUs (Intel Xeon), summing to 6.1 min.", "The learned potential PET-OMat, finite-difference Hessian to precondition DFT's relaxation, 2 runs (4 atoms): 8 to 12 s each on 4 vCPUs.", "VASP, PBE relaxation, 2 runs (4 atoms): 43 s (7×7×7 k-mesh, 3 steps) and 45 s (12×12×12 k-mesh, 2 steps) on 16 vCPUs (Intel Xeon).", "VASP, PBE single point with band energies (4 atoms, 9×9×9 k-mesh, bands at 72 k-points): 30 s on 16 vCPUs (Intel Xeon).", "Together these used 2.2 vCPU-hours."]}}